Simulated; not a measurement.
{"formula": "Ti2FeAu", "space_group": "P4/mmm", "property": "Mössbauer parameters", "of": {"nucleus": "197Au"}, "method": {"name": "r²SCAN", "program": "dft", "known_error": "Those of linear gold(I) were 11 to 38% too small, and those of square-planar gold(III) up to 1.9 mm/s off, most of all where the measured one is near zero. These runs use the DFT code's usual PAW data, as the ground state did."}, "notes": ["The hyperfine field rests on the calculated magnetic order, leaves out its orbital and dipolar parts, which can be as large, and isn't given as a value. It has hardly been tested at this nucleus, and may be several times off.", "Spin–orbit coupling is left out, which can move the gradients at and beside Au. In our tests it moved some heavy elements' by next to nothing, and Bi's in Bi₂Se₃ by over half.", "The gradients are those of the magnetic state, whose order, uneven filling of the orbitals or slight distortion can give a site a gradient or an asymmetry that the structure's symmetry forbids.", "The line was fitted to shifts from −1.47 to +2.45 mm/s, so one outside that range may be further off.", "The remaining notes are on the crystal's structure and ground state.", "r²SCAN puts the magnetic metals Cr, Fe and Co too low in energy beside many of their compounds, so one that has been made can seem unstable, most of all where that element is among its competing phases.", "r²SCAN can give a metal moments that are too large, or that the real one lacks, and can choose the wrong order."], "caution": "The crystal's structure or ground state is in some doubt; see the notes after the results.", "values": {"sites": {"Au": {"isomer_shift_mm_per_s": null, "quadrupole_splitting_mm_per_s": -1.67, "Vzz_1e21_V_per_m2": -15.7, "asymmetry": 0, "Vzz_axis": "along c", "contact_hyperfine_field_T": null}}}, "structure": {"cell": {"a": 3.074, "c": 6.486}, "sites": [["Ti", "2g", 0, 0, 0.2202], ["Fe", "1c", 0.5, 0.5, 0], ["Au", "1d", 0.5, 0.5, 0.5]], "relaxed_in": "r²SCAN", "starting_structure": "a calculated one from the Alexandria database"}, "ground_state": {"method": "r²SCAN", "program": "dft", "energy_above_hull_meV_per_atom": 33, "magnetic_order": "antiferromagnetic"}, "notes_on_the_results": {"notes": ["The parameters are for atoms at rest. Velocities are for the γ ray of 77.3 keV. The splitting has the sign of eQVzz, for the ground level's tabulated quadrupole moment Q of +547 mb (Stone, IAEA, INDC(NDS)-0833, 2021).", "At Au the isomer shift comes out as +5.08 mm/s.", "At Au the calculation gives a contact hyperfine field of zero.", "By Löwdin's projections in the DFT code, Au's d orbitals hold 9.57 electrons, and dxy + dx²−y² − (dxz + dyz)/2 − dz² is +0.02, with z along the axis of Vzz. These counts move charge from anions to cations, so they compare only between sites with like neighbours, and to about 0.03 electron. A positive imbalance makes Vzz more positive, but uneven p orbitals, which aren't counted, often outweigh it.", "The isomer shift is against a source in Pt, from the density at the nucleus by a straight line that is fitted to the measured shifts of 12 sites. It misses those by nearly a fifth of their range, so the shift isn't given as a value.", "The remaining notes are on the crystal's structure and ground state.", "Against the structure on which the magnetic orders were first compared, the lowest one's relaxation strains the crystal by up to 2.0%."]}, "run_times": {"this_property": ["r²SCAN single point with electric field gradients (8 atoms, 3,200 k-points, spin-polarised): 2.1 min on 16 vCPUs (Intel Xeon).", "r²SCAN single point with electric field gradients on a coarser k-mesh as a check (8 atoms, 1,536 k-points, spin-polarised): 96 s on 4 vCPUs (Intel Xeon).", "r²SCAN single point (8 atoms, 1,734 k-points, spin-polarised): 32 s on 16 vCPUs (AMD EPYC).", "Together these used 48 vCPU-minutes."]}}